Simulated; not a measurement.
{"material": "amorphous Sn₆₈In₁₆Zn₁₆ oxide", "nominal_atomic_percent": {"In": 5.8, "O": 63.77, "Sn": 24.64, "Zn": 5.8}, "how_its_cells_were_made": "The learned potential PET-MAD-S 1.6 cooled 6 melts of about 102 atoms (starting temperature 3300 to 3700 K) at 73 to 81 K/ps, with its pressure corrected to DFT's, to 45% of their starting temperature, and then to 300 K in a few ps. VASP, in r²SCAN+rVV10 without spin, then relaxed each glass's atoms and volume at 0 K. Springs kept the hot anions from pairing. So fast a quench leaves more disorder than a real glass has, and the composition may really crystallise or unmix.", "cell": "Number 2 of 6. One cell's values scatter about the glass's.", "atoms_in_the_cell": {"In": 6, "O": 65, "Sn": 25, "Zn": 6}, "structure": {"method": "A learned potential's quench, last relaxed in r²SCAN+rVV10 by our DFT code.", "cubic_cell_side_angstrom": 10.827, "positions_angstrom": {"In": [[6.26, 1.44, 10.51], [4.07, 9.88, 10.67], [3.61, 1.39, 5.52], [1.72, 7.72, 0.87], [3.05, 9.52, 3.95], [4.97, 3.04, 7.82]], "O": [[1.78, 7.48, 4.54], [0.58, 2.51, 5.43], [0.74, 6.42, 2.01], [1.17, 0.17, 7.69], [2.55, 5.78, 10.45], [2.15, 1.21, 2.22], [8.2, 3.04, 6.3], [2.75, 5.11, 5.26], [7.52, 6.64, 9.77], [10.04, 6.34, 8.27], [3.07, 2.9, 4.03], [5.53, 5.84, 0.54], [4.54, 0.53, 3.76], [6.64, 8.61, 5.41], [3.3, 3.55, 1.31], [9.21, 8.43, 6.57], [8.66, 3.1, 0.38], [0.94, 7.99, 9.77], [6.02, 3.45, 0.11], [4.86, 8.94, 3.04], [9.87, 8.49, 1.44], [2.27, 10.68, 10.04], [7.68, 6.1, 6.92], [3.68, 8.78, 8.64], [3.83, 8.93, 5.96], [9.34, 0.42, 6.23], [4.08, 0.6, 7.44], [1.06, 2.3, 9.84], [8.66, 5.71, 1.4], [0.67, 4.37, 3.44], [9.29, 1.25, 9.09], [3.95, 2.42, 9.61], [10.79, 3.73, 7.85], [4.92, 6.29, 6.05], [8.59, 3.23, 3.23], [2.75, 2.8, 7.11], [10.74, 4.82, 10.51], [2.12, 5.63, 7.6], [1.98, 0.26, 4.83], [5.56, 3.15, 3.12], [0.02, 2.8, 1.6], [6.67, 6.73, 3.08], [8.04, 9.5, 3.24], [4.89, 0.56, 1.18], [6.88, 10.68, 6.82], [8.41, 4.13, 8.94], [6.69, 8.51, 1.19], [7.24, 0.81, 4.23], [3.73, 8.09, 0.72], [10.28, 0.93, 3.39], [6.58, 4.79, 4.8], [6.61, 2.04, 8.55], [8.97, 6.97, 4.2], [4.92, 4.87, 8.76], [1.26, 8.04, 6.94], [10.41, 9.36, 4.55], [5.76, 10.34, 9.59], [10.31, 0.31, 0.9], [5.22, 2.87, 5.76], [7.46, 0.68, 1.34], [3.98, 5.97, 3.11], [6.32, 8.13, 8.14], [8.54, 9.22, 9.33], [1.68, 9.33, 2.26], [10.6, 5.47, 5.83]], "Sn": [[10.63, 9.9, 2.62], [10.65, 7.52, 5.39], [4.15, 4.47, 10.63], [9.15, 4.72, 7.14], [8.21, 9.87, 5.3], [1.77, 9.26, 8.43], [6.98, 6.72, 5.07], [2.44, 1.47, 8.64], [6.24, 10.47, 2.76], [10.03, 3.07, 9.68], [8.09, 1.33, 7.49], [1.04, 2.38, 3.48], [8.32, 7.61, 2.29], [5.2, 9.68, 7.44], [3.0, 7.05, 6.18], [5.11, 7.23, 1.93], [7.43, 4.87, 10.72], [1.34, 4.11, 6.35], [8.47, 7.59, 8.23], [7.12, 2.83, 4.49], [4.56, 4.49, 4.44], [9.04, 1.8, 1.94], [4.01, 2.03, 2.37], [10.45, 4.79, 1.74], [0.98, 5.97, 9.21]], "Zn": [[6.81, 8.67, 10.13], [9.5, 10.43, 10.23], [0.37, 0.48, 5.86], [5.67, 6.35, 7.97], [2.02, 5.8, 3.37], [1.26, 1.23, 0.58]]}}, "density": {"method": "The volume that VASP's r²SCAN+rVV10 gave after the learned potential's quench.", "known_error": "It was 4% from the measured density (root mean square) in 45 oxide glasses and dense films.", "g_per_cm3": 6.66}, "thermal_conductivity": {"method": "Calculated by the harmonic theory of Allen and Feldman, in r²SCAN+rVV10 without spin, by our plane-wave PAW DFT code. That relaxed the cell's atoms again at its volume, to 0.003 eV/Å, and found its force constants by perturbation theory, at 500 eV and Γ. They were interpolated to 4×4×4 wavevectors, with the long-ranged forces of the Born charges. A mode's diffusivity sums its couplings to the others by the heat flux, and we gave that sum's delta function a Gaussian's standard deviation of 1 meV, which is four spacings of the lower half of the modes. The modes have Bose–Einstein statistics, and the structure is frozen at every temperature. Anharmonicity, the long free paths of sound waves, any electrons' heat and a film's interfaces are left out.", "known_error": "It usually reads low, and it failed its check on films. For about 55 bulk oxide glasses at room temperature, it gave a median 0.8 of the measured value, and 0.65 to 1.1 for eight in ten. About a quarter of those were measured as diffusivities, which we multiplied by our own heat capacities. For 19 oxide and nitride films the median was 0.8 too, but that range was 0.5 to 1.6, and it predicted the changes between one laboratory's films no better than assuming none. In–Zn and In–Ga–Zn oxides read 0.45 to 0.75, and no oxide of Hf or Zr could be checked. Other temperatures are nearly unchecked, and the cold values can be much lower still, as Si₃N₄'s was at 100 K.", "cautions": ["Some of these results are doubtful; see the notes after them."], "at_300_k_w_per_m_k": 0.831, "along_x_y_and_z_at_300_k_w_per_m_k": [0.824, 0.837, 0.831], "by_temperature_w_per_m_k": {"100 K": 0.454, "150 K": 0.603, "200 K": 0.707, "250 K": 0.78, "300 K": 0.831, "400 K": 0.893, "500 K": 0.927, "600 K": 0.948}, "notes_on_the_results": {"cautions": ["In this cell, some interpolated modes away from Γ are imaginary, and are left out."]}}, "dielectric_response": {"method": "Perturbation theory in r²SCAN+rVV10 by our DFT code, on a shifted 2×2×2 mesh, with the ions' part from the harmonic modes at Γ. One soft mode can dominate that part in a cell.", "known_error": "These weren't themselves checked against measurements. In 356 oxide cells both constants were a median 2% above those of a method in VASP, whose static constant erred by about 25% against measured oxides. That one was 1.6 to 1.8 times too high for five of nine films with much La or Zr, and only 0.4 to 0.6 of the four highest measured constants, those of Nb₂O₅, SrTa₂O₆, LaLuO₃ and a bismuth borate.", "electronic_dielectric_constant": 4.44, "static_dielectric_constant": 17.6, "mean_born_charges_e": {"In": 3.3, "O": -2.11, "Sn": 4.15, "Zn": 2.2}}, "run_times": ["r²SCAN+rVV10 relaxation, perturbation theory with a field and Allen–Feldman sums in our DFT code (102 atoms): 884 s on 16 vCPUs (AMD EPYC)."]}